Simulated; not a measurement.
{"formula": "C14H10N6O4Zn", "space_group": "Cc", "property": "relaxed structure and formation energy", "method": {"name": "r²SCAN+rVV10", "program": "dft", "known_error": "On molecular and organic crystals with hydrogen in our tests, none with a Hubbard U, it put 14 formation energies 0.1 eV per atom below their measured enthalpies, and made volumes 5% too small, on average. Its competing phases and elements may have used any of our builds. Put on one zero, their energies agreed within 0.13 meV per atom in nine of ten, but about one magnetic run in fifty ended in another state."}, "notes": ["The hull is built from a list of measured and predicted phases of these elements, in the same method. Most of those were relaxed by a learned potential and then loosely by DFT, which in a few left the potential's cell as it was.", "The formation energy leaves out zero-point energy, which matters with so much hydrogen, and in our tests those of compounds rich in N–H bonds lay 0.06 to 0.19 eV per atom below their measured enthalpies.", "An organic compound can lie far above the hull and still keep, since its bonds change only over high barriers.", "The groups are judged by their atoms' distances, and leave out bonds to metals.", "A label such as C1 counts that element's sites, in the structure's order.", "The formation energy is relative to hcp Zn, graphite, O₂ molecules, N₂ molecules and H₂ molecules.", "Our list of phases has no other structure of this formula, so none was compared.", "The gap in r²SCAN+rVV10 is typically 20 to 30% too narrow, by our tests."], "structure": {"cell": {"a": 14.272, "b": 12.261, "c": 9.105, "beta": 108.39}, "sites": [["Zn", "4a", 0.0001, 0.1264, 0.0019], ["C", "4a", 0.0033, 0.3973, 0.1911], ["C", "4a", 0.0413, 0.0408, 0.3085], ["C", "4a", 0.0851, 0.2485, 0.6831], ["C", "4a", 0.1258, 0.3015, 0.5843], ["C", "4a", 0.1334, 0.2615, 0.8417], ["C", "4a", 0.2112, 0.3667, 0.6391], ["C", "4a", 0.2196, 0.3249, 0.8956], ["C", "4a", 0.26, 0.3797, 0.7952], ["C", "4a", 0.3184, 0.0126, 0.0885], ["C", "4a", 0.3298, 0.0911, 0.5327], ["C", "4a", 0.4012, 0.056, 0.1959], ["C", "4a", 0.4199, 0.1479, 0.5828], ["C", "4a", 0.4483, 0.4806, 0.2059], ["C", "4a", 0.4919, 0.0007, 0.7468], ["O", "4a", 0.0756, 0.0128, 0.4466], ["O", "4a", 0.0754, 0.1144, 0.2424], ["O", "4a", 0.4111, 0.4883, 0.5696], ["O", "4a", 0.4166, 0.403, 0.2681], ["N", "4a", 0.1126, 0.2233, 0.9697], ["N", "4a", 0.1799, 0.2578, 0.0943], ["N", "4a", 0.2443, 0.3185, 0.0527], ["N", "4a", 0.2689, 0.1593, 0.4273], ["N", "4a", 0.3151, 0.2504, 0.4124], ["N", "4a", 0.4058, 0.2452, 0.5052], ["H", "4a", 0.0186, 0.2006, 0.6398], ["H", "4a", 0.0542, 0.4624, 0.8315], ["H", "4a", 0.0731, 0.3543, 0.2269], ["H", "4a", 0.0906, 0.2931, 0.4608], ["H", "4a", 0.1964, 0.1481, 0.3586], ["H", "4a", 0.2401, 0.4069, 0.5563], ["H", "4a", 0.2483, 0.0549, 0.0505], ["H", "4a", 0.3046, 0.3505, 0.1377], ["H", "4a", 0.3245, 0.4308, 0.8394], ["H", "4a", 0.3969, 0.1367, 0.2421]], "relaxed_in": "r²SCAN+rVV10", "before_relaxation": {"source": "a measured one from the Crystallography Open Database", "space_group": "Cc", "cell": {"a": 14.372, "b": 12.391, "c": 9.227, "beta": 108.75}, "sites": [["Zn", "4a", 0, 0.1228, 0], ["C", "4a", 0.0023, 0.3924, 0.1926], ["C", "4a", 0.0424, 0.0382, 0.3061], ["C", "4a", 0.0856, 0.2489, 0.6872], ["C", "4a", 0.1258, 0.3009, 0.5905], ["C", "4a", 0.1332, 0.2622, 0.8443], ["C", "4a", 0.2104, 0.366, 0.6466], ["C", "4a", 0.2181, 0.324, 0.899], ["C", "4a", 0.2595, 0.3785, 0.8004], ["C", "4a", 0.3192, 0.0068, 0.0881], ["C", "4a", 0.3303, 0.096, 0.5308], ["C", "4a", 0.4005, 0.0479, 0.1948], ["C", "4a", 0.4193, 0.152, 0.5814], ["C", "4a", 0.4497, 0.4794, 0.2062], ["C", "4a", 0.4898, 0.0074, 0.7455], ["O", "4a", 0.0758, 0.0127, 0.4414], ["O", "4a", 0.0768, 0.1106, 0.2388], ["O", "4a", 0.4118, 0.4902, 0.5692], ["O", "4a", 0.4168, 0.4052, 0.2679], ["N", "4a", 0.1126, 0.2227, 0.9699], ["N", "4a", 0.1794, 0.2566, 0.0961], ["N", "4a", 0.2428, 0.3181, 0.0541], ["N", "4a", 0.2698, 0.1613, 0.4246], ["N", "4a", 0.3161, 0.2529, 0.4086], ["N", "4a", 0.407, 0.2476, 0.5025], ["H", "4a", 0.0281, 0.2059, 0.6494], ["H", "4a", 0.0441, 0.4741, 0.8195], ["H", "4a", 0.0631, 0.3549, 0.2286], ["H", "4a", 0.0961, 0.2929, 0.4831], ["H", "4a", 0.2083, 0.1461, 0.3728], ["H", "4a", 0.2344, 0.4026, 0.5753], ["H", "4a", 0.2588, 0.0452, 0.0545], ["H", "4a", 0.2939, 0.3507, 0.1185], ["H", "4a", 0.3173, 0.421, 0.8376], ["H", "4a", 0.3963, 0.1171, 0.2365]]}}, "values": {"formation_energy_eV_per_atom": -0.223, "energy_above_hull_meV_per_atom": 236, "cohesive_energy_eV_per_atom": 5.17, "band_gap_eV": 3.61, "gap_is_direct": false, "least_direct_gap_eV": 3.62, "density_g_per_cm3": 1.72, "volume_Å3_per_atom": 10.8, "magnetic_order": "none", "covalent_groups_of_non_metals_per_formula_unit": {"C6H5N3": 2, "C2O4": 1}, "dimensions_of_bonding": 1, "is_polar": true, "nearest_neighbours_Å": {"N–H": 1.04, "C–H": 1.08, "C–O": 1.25, "N–N": 1.3, "C–N": 1.36, "Zn–N": 2.08}, "neighbours": {"Zn": "2 N at 2.08 and 2.09 Å and 4 O (1 at 2.11, 2 at 2.12 and 1 at 2.16 Å) [ZnN₂O₄ octahedron, angles 78 to 100°]", "C1, C3, C4, C6, C8, C9, C11 and C14": "1 H at 1.08 Å and 2 C at 1.38 to 1.41 Å (C–C–C 116 to 122°)", "C2 and C13": "2 O at 1.25 to 1.26 Å (125 to 126° apart) and 1 C at 1.55 Å", "C5, C7, C10 and C12": "1 N at 1.36 to 1.37 Å and 2 C at 1.40 to 1.41 Å", "O1, O2, O3 and O4": "1 C at 1.25 to 1.26 Å and 1 Zn at 2.11 to 2.16 Å (C–O–Zn 113 to 114°)", "N1 and N6": "1 N at 1.30 to 1.31 Å, 1 C at 1.37 Å (N–N–C 109°) and 1 Zn at 2.08 to 2.09 Å", "N2 and N5": "2 N at 1.30 to 1.33 Å (108 to 109° apart)", "N3 and N4": "1 H at 1.04 Å, 1 N at 1.33 Å and 1 C at 1.36 Å (N–N–C 111°)", "H1, H2, H3, H4, H6, H7, H9 and H10": "1 C at 1.08 Å", "H5 and H8": "1 N at 1.04 Å, facing 1 O at 1.77 to 1.78 Å (N–H···O 173 to 174°)"}, "lowest_mixture_of_other_formulas": [{"formula": "NH4CH2O2N", "space_group": "Ibam", "share_of_atoms": 0.314, "formation_energy_eV_per_atom": -0.731, "structure_is_from": "the Materials Project"}, {"formula": "C", "share_of_atoms": 0.3}, {"formula": "C3H6N6", "space_group": "P2_1/c", "share_of_atoms": 0.286, "formation_energy_eV_per_atom": -0.23}, {"formula": "ZnCO3", "space_group": "R-3c", "share_of_atoms": 0.071, "formation_energy_eV_per_atom": -1.623, "structure_is_from": "the Materials Project"}, {"formula": "ZnO", "space_group": "P6_3mc", "share_of_atoms": 0.029, "formation_energy_eV_per_atom": -1.665, "structure_is_from": "the Materials Project"}], "energy_above_that_mixture_meV_per_atom": 236}, "measured": ["Measured at 173 K: a = 14.372 Å, b = 12.391 Å, c = 9.227 Å and β = 108.75° (Keene et al., Dalton transactions, 2010; COD 7025386). The relaxed volume is 2.8% smaller. In the measured cell, the relaxed fractional coordinates put every atom but H within 0.11 Å of its measured place, and every H within 0.25 Å. A measured place of H is often rough, above all where it was found with X-rays, which hardly see H and put it too near the atom that it is bonded to."], "notes_on_the_results": {"notes": ["DFT reaches this structure both by itself and after a learned potential has taken the relaxation's first steps. No distortion of lower symmetry was looked for, except any that an order of spins or orbitals brings, so the crystal may be unstable against one.", "The strongest bonds, judged by their lengths, form chains, and the shortest contact between those is O–H at 1.77 Å. Between atoms other than H it is O–N at 2.80 Å.", "No moments survive from a start with parallel spins.", "The band gap is indirect, from the zone-boundary point k = (1, 0, 0) to the zone-boundary point k = (0.5, 0.5, 0). The least direct gap lies at a point near k = (0, 0.8, 0). Here k is in the reciprocal axes of the conventional cell."]}, "run_times": {"relaxation_and_ground_state": ["The learned potential PET-MAD, first guess at the structure, which DFT may not use (70 atoms): 47 s on 4 vCPUs (AMD EPYC).", "r²SCAN+rVV10 single point, 2 runs (70 atoms, 12 k-points, spin-polarised): 25 s each on 16 vCPUs (AMD EPYC).", "r²SCAN+rVV10 relaxation, 4 runs (70 atoms): from 22 s (9 k-points, 8 steps) to 41 s (12 k-points, 12 steps) on 16 vCPUs (AMD EPYC), summing to 2.1 min.", "r²SCAN+rVV10 single point with band energies, 2 runs (70 atoms, 12 k-points): 55 s (bands at 58 k-points) and 78 s (bands at 60 k-points) on 16 vCPUs (AMD EPYC).", "Together these used 85 vCPU-minutes."]}}